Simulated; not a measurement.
{"formula": "Sr4Se3S", "space_group": "P4/mmm", "property": "point defect", "of": {"defect": "Se on S's site"}, "method": {"name": "r²SCAN+rVV10 supercell at one k-point, searched from several starting structures in PBEsol, corrected for its size, and set against HSE06's band edges", "program": "VASP 6.6.1, with our DFT code for the band edges and the permittivity, and pydefect 0.10.1 for the correction"}, "notes": ["Charges from +2 to −2 were calculated, in a supercell of 48 atoms whose images lie 9.8 Å apart. There, at one mean-value k-point, away from Γ, VASP relaxed 17 defect structures with PBEsol, and then, with r²SCAN+rVV10, the best at each charge that the defect held. A relaxation stops, often at its first step in the second functional, once it is predicted to gain under 4 meV more in the first or 8 meV in the second, and that gain is counted. One that runs out of steps may have up to 50 meV left. The size correction (after Kumagai and Oba) uses a static permittivity of 10.3 to 10.5 by axis.", "An electron that might trap itself beside it wasn't sought. Only the nearest neighbours are listed, so longer bonds may be left out. HSE06 often makes so wide a gap too narrow, by a few tenths of an eV or, in the widest, by over 2 eV, so levels may lie further from one edge or both than is given, and one just inside the true gap may be missed. The edges' error also passes into the formation energies of charged states, and of those with a shallow or localised carrier.", "The remaining notes are on the crystal's structure and ground state.", "The gap in r²SCAN+rVV10 is typically 20 to 30% too narrow, by our tests."], "caution": "Some of these results are doubtful; see the notes after them.", "values": {"host_band_gap_eV": 3.1, "stable_charges": [0], "transition_levels": [], "formation_energy_with_fermi_level_at_valence_band_top_eV": {"0": -0.09}, "formation_energy_with_fermi_level_in_mid_gap_eV": -0.09, "growth_for_these_energies": {"favours_the_defect": "most", "chemical_potentials_from_elements_at_0_K_eV": {"Se": 0.0, "S": -0.2}, "in_equilibrium_with": ["the phases into which the crystal would decompose, in its place", "solid SrS from the Materials Project", "solid SrSe from the Materials Project"]}}, "structure": {"cell": {"a": 4.377, "c": 12.371}, "sites": [["Sr", "1a", 0, 0, 0], ["Sr", "1b", 0, 0, 0.5], ["Sr", "2h", 0.5, 0.5, 0.2549], ["Se", "1c", 0.5, 0.5, 0], ["Se", "2g", 0, 0, 0.2516], ["S", "1d", 0.5, 0.5, 0.5]], "relaxed_in": "r²SCAN+rVV10", "starting_structure": "a calculated one from the Open Quantum Materials Database"}, "ground_state": {"method": "r²SCAN+rVV10", "program": "our DFT code", "energy_above_hull_meV_per_atom": 8, "magnetic_order": "none"}, "notes_on_the_results": {"notes": ["Aligned by the mean electrostatic potential, HSE06's valence-band top lies 0.33 eV below r²SCAN+rVV10's, and its conduction-band bottom 0.19 eV above r²SCAN+rVV10's, whose gap is 2.58 eV with the supercell's settings. Unless it is said below, a deep level stays put while those edges move, so its depth changes by that edge's shift.", "The defect is neutral at every Fermi level, with no level in the gap.", "At a charge of 0, it has 6 Sr at 3.09 to 3.14 Å, where S had 6 Sr at 3.03 to 3.09 Å.", "These energies put the crystal 8 meV per atom above its competing phases of other formulas, which is within the functional's error, so it is taken as level with them, which narrows the chemical potentials' range or fixes them.", "With the Fermi level at the valence-band top, the formation energy is 1.38 eV at a charge of +2. By these runs that charge is never stable, and in a larger cell the defect may not keep it.", "When neutral it costs about nothing, so it mixes freely with the host.", "Another form of this crystal is 4 meV per atom lower, so this one may be unstable to a distortion that this supercell can't hold."], "on_the_method": {"known_error": "This sort of defect wasn't checked systematically, but donors' levels deeper than 0.1 eV were 0.4 eV from measured ones on average, and anion vacancies' 0.6 eV; formation energies were 0.5 eV off for Schottky and Frenkel pairs, nearly all in halides, and a like calculation of neutral oxygen vacancies was 0.8 eV off."}}, "run_times": {"this_property": ["Our DFT code, r²SCAN single point, 2 runs (8 atoms): 12 s (36 k-points) and 19 s (144 k-points) on 4 vCPUs (Intel Xeon).", "Our DFT code, r²SCAN single point with band energies, 3 runs (8 atoms): from 10 s (36 k-points, bands at 8 k-points) to 16 s (36 k-points, bands at 40 k-points) on 4 vCPUs (Intel Xeon), summing to 39 s.", "Our DFT code, HSE06 single point (8 atoms, 36 k-points): 24 s on 16 vCPUs (Intel Xeon).", "Our DFT code, r²SCAN DFPT Γ-point phonons, permittivity and Born charges with their ground state (8 atoms, 72 k-points, further k-points of its own for the field's response): 55 s on 16 vCPUs (Intel Xeon).", "pydefect, finite-size charge corrections, 18 runs: 2 to 4 s each on 4 vCPUs, summing to 43 s.", "Its runs, timed or not, include those on the perfect crystal, and any on an element, but not those behind its hull of competing phases."]}}